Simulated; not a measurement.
{"formula": "Sc2MgRh4In", "space_group": "R-3m", "property": "electric field gradients and quadrupole couplings", "method": {"name": "r²SCAN", "program": "dft", "known_error": "In our tests on 74 crystals, 83 quadrupole couplings of various elements lay typically 10% from the measured ones, and within 25% four times in five, though small ones can be far off."}, "notes": ["The gradients are for atoms at rest. Vzz is the tensor's principal value of largest size. A coupling is the size of eQVzz/h, for the isotope's tabulated quadrupole moment Q (Stone, IAEA, INDC(NDS)-0833, 2021). A site's number counts its element's sites in the structure's order.", "Spin–orbit coupling is left out, which can move the gradients at and beside In. In our tests it moved some heavy elements' by next to nothing, and Bi's in Bi₂Se₃ by over half."], "caution": "Some of these results are doubtful; see the notes after them.", "structure": {"cell": {"a": 4.492, "c": 21.976}, "sites": [["Sc", "6c", 0, 0, 0.2507], ["Mg", "3a", 0, 0, 0], ["Rh", "6c", 0, 0, 0.124], ["Rh", "6c", 0, 0, 0.3741], ["In", "3b", 0, 0, 0.5]], "relaxed_in": "r²SCAN", "starting_structure": "a calculated one from the Alexandria database"}, "values": {"sites": {"Sc": {"Vzz_1e21_V_per_m2": 0.09, "asymmetry": 0.0, "isotope": "45Sc", "quadrupole_coupling_size_MHz": 0.456, "highest_NQR_line_MHz": 0.098}, "Mg": {"Vzz_1e21_V_per_m2": -0.04, "asymmetry": 0.0, "isotope": "25Mg", "quadrupole_coupling_size_MHz": 0.211, "highest_NQR_line_MHz": 0.063}, "Rh1": {"Vzz_1e21_V_per_m2": 0.27, "asymmetry": 0.0}, "Rh2": {"Vzz_1e21_V_per_m2": null}, "In": {"Vzz_1e21_V_per_m2": 0.61, "asymmetry": 0.0, "Vzz_axis": "along c (towards a neighbouring Rh)", "isotope": "115In", "quadrupole_coupling_size_MHz": 11.3, "highest_NQR_line_MHz": 1.89}}}, "ground_state": {"method": "r²SCAN", "program": "dft", "energy_above_hull_meV_per_atom": 0, "magnetic_order": "none"}, "notes_on_the_results": {"notes": ["In 10²¹ V/m², Vzz comes out as +0.09 (asymmetry 0.00) at Rh2. That isn't given as a value, since it changes much with the k-points.", "At In, a coarser mesh of k-points changes the gradient by 9%.", "By Löwdin's projections, In's p orbital along the axis of Vzz holds 0.80 electrons, and the two across it 0.79 each on average. These counts move charge from anions to cations, so they compare only between sites with like neighbours, and to about 0.03 electron. In our tests an imbalance of under 0.2 electron followed the gradient poorly.", "At Sc, Mg and Rh1, a coarser mesh of k-points may change the gradient by up to a quarter, or by 0.04 × 10²¹ V/m² where it is small."]}, "run_times": {"this_property": ["r²SCAN single point with electric field gradients (8 atoms, 2,916 k-points): 14 s on 16 vCPUs (AMD EPYC).", "r²SCAN single point with electric field gradients (8 atoms, 1,372 k-points): 25 s on 4 vCPUs (AMD EPYC).", "r²SCAN single point (8 atoms, 864 k-points): 20 s on 4 vCPUs (AMD EPYC).", "Together these used 6.7 vCPU-minutes."]}}